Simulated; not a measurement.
{"formula": "CaCuSn", "space_group": "P-6m2", "property": "electric field gradients and quadrupole couplings", "method": {"name": "r²SCAN", "program": "dft", "known_error": "In our tests on 74 crystals, 83 quadrupole couplings of various elements lay typically 10% from the measured ones, and within 25% four times in five, though small ones can be far off."}, "notes": ["The gradients are for atoms at rest. Vzz is the tensor's principal value of largest size. A coupling is the size of eQVzz/h, for the isotope's tabulated quadrupole moment Q (Stone, IAEA, INDC(NDS)-0833, 2021).", "Spin–orbit coupling is left out, which can move the gradients at and beside Sn. In our tests it moved some heavy elements' by next to nothing, and Bi's in Bi₂Se₃ by over half."], "caution": "Some of these results are doubtful; see the notes after them.", "values": {"sites": {"Ca": {"Vzz_1e21_V_per_m2": -0.35, "asymmetry": 0.0, "isotope": "43Ca", "quadrupole_coupling_size_MHz": 0.34, "highest_NQR_line_MHz": 0.073}, "Cu": {"Vzz_1e21_V_per_m2": 8.03, "asymmetry": 0.0, "Vzz_axis": "along c", "isotope": "63Cu", "quadrupole_coupling_size_MHz": 42.7, "highest_NQR_line_MHz": 21.4}, "Sn": {"Vzz_1e21_V_per_m2": 22.3, "asymmetry": 0.0}}}, "structure": {"cell": {"a": 4.578, "c": 3.745}, "sites": [["Ca", "1a", 0, 0, 0], ["Cu", "1d", "1/3", "2/3", 0.5], ["Sn", "1f", "2/3", "1/3", 0.5]], "relaxed_in": "r²SCAN", "starting_structure": "a calculated one from the Alexandria database"}, "ground_state": {"method": "r²SCAN", "program": "dft", "energy_above_hull_meV_per_atom": 29, "magnetic_order": "none"}, "notes_on_the_results": {"notes": ["By Löwdin's projections, Cu's d orbitals hold 9.78 electrons, and dxy + dx²−y² − (dxz + dyz)/2 − dz² is −0.05, with z along the axis of Vzz. These counts move charge from anions to cations, so they compare only between sites with like neighbours, and to about 0.03 electron. A positive imbalance makes Vzz more positive, but uneven p orbitals, which aren't counted, often outweigh it.", "At Ca and Sn, a coarser mesh of k-points may change the gradient by up to a quarter, or by 0.04 × 10²¹ V/m² where it is small.", "The remaining notes are on the crystal's structure and ground state.", "Another structure of this formula, one from the Materials Project in space group Imm2, lies 25 meV per atom below the crystal."]}, "run_times": {"this_property": ["r²SCAN single point with electric field gradients (3 atoms, 18,750 k-points): 26 s on 16 vCPUs (Intel Xeon).", "r²SCAN single point with electric field gradients (3 atoms, 7,128 k-points): 59 s on 4 vCPUs (Intel Xeon).", "r²SCAN single point (3 atoms, 4,050 k-points): 46 s on 4 vCPUs (Intel Xeon).", "Together these used 14 vCPU-minutes."]}}